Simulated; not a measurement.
{"formula": "Cr3Ti4(PO4)6", "space_group": "P-1", "property": "relaxed structure and formation energy", "method": {"name": "r²SCAN+U (U = 1 eV on Cr and 1.4 eV on Ti)", "program": "dft", "known_error": "On oxides and halides with a U in our tests, it missed measured formation enthalpies by 0.03 eV per atom and volumes by 1% on average. Its competing phases and elements may have used any of our builds. Put on one zero, their energies agreed within 0.13 meV per atom in nine of ten, but about one magnetic run in fifty ended in another state."}, "notes": ["A learned potential took the relaxation's first steps, and DFT finished it. No distortion of lower symmetry was looked for, except any that an order of spins or orbitals brings, so the crystal may be unstable against one.", "The hull is built from a list of measured and predicted phases of these elements, in the same method. Most of those were relaxed by a learned potential and then loosely by DFT, which in a few left the potential's cell as it was.", "The energies of the metals with a U, and of O₂, F₂ and Cl₂, each have a shift that is fitted to measured formation enthalpies.", "A label such as Cr1 counts that element's sites, in the structure's order.", "The formation energy is relative to Cr's fitted energy, Ti's fitted energy, black P (measured enthalpies usually start from red P or else from white P, which lies higher) and O₂'s fitted energy.", "Our list of phases has no other structure of this formula, so none was compared.", "Its gap is called direct or indirect in the zone of the magnetic cell, which is twice as large as the crystal's primitive cell and folds its bands.", "In our tests on oxides, the gap in r²SCAN with a U missed measured ones by 0.5 eV on average, and was about as often too wide as too narrow.", "r²SCAN+U can choose the wrong magnetic order, or give one to a crystal that really has none."], "caution": "Some of these results are doubtful; see the notes after them.", "structure": {"cell": {"a": 6.38, "b": 8.105, "c": 9.475, "alpha": 105.95, "beta": 106.82, "gamma": 101.64}, "sites": [["Cr", "1a", 0, 0, 0], ["Cr", "2i", 0.2589, 0.8023, 0.2663], ["Ti", "2i", 0.0365, 0.7079, 0.5176], ["Ti", "2i", 0.3887, 0.4584, 0.1202], ["P", "2i", 0.1012, 0.5997, 0.84], ["P", "2i", 0.2259, 0.1412, 0.7698], ["P", "2i", 0.4107, 0.2412, 0.3784], ["O", "2i", 0.0241, 0.1924, 0.6714], ["O", "2i", 0.0823, 0.5583, 0.666], ["O", "2i", 0.1247, 0.7914, 0.9266], ["O", "2i", 0.1167, 0.5286, 0.1618], ["O", "2i", 0.1988, 0.9452, 0.698], ["O", "2i", 0.2221, 0.189, 0.9398], ["O", "2i", 0.2601, 0.2958, 0.471], ["O", "2i", 0.308, 0.5415, 0.9228], ["O", "2i", 0.3011, 0.048, 0.2625], ["O", "2i", 0.3498, 0.7284, 0.5025], ["O", "2i", 0.4341, 0.3611, 0.2793], ["O", "2i", 0.4567, 0.2581, 0.7746]], "relaxed_in": "r²SCAN+U (U = 1 eV on Cr and 1.4 eV on Ti)", "before_relaxation": {"source": "a calculated one from the Materials Project", "space_group": "P-1", "cell": {"a": 6.456, "b": 8.159, "c": 9.551, "alpha": 106.09, "beta": 105.8, "gamma": 102.71}, "sites": [["Cr", "1a", 0, 0, 0], ["Cr", "2i", 0.2711, 0.8037, 0.2788], ["Ti", "2i", 0.0306, 0.6996, 0.518], ["Ti", "2i", 0.3938, 0.4572, 0.104], ["P", "2i", 0.0919, 0.602, 0.8383], ["P", "2i", 0.2171, 0.143, 0.7613], ["P", "2i", 0.4127, 0.2437, 0.3701], ["O", "2i", 0.0215, 0.197, 0.6653], ["O", "2i", 0.0754, 0.5547, 0.6636], ["O", "2i", 0.1249, 0.7968, 0.9204], ["O", "2i", 0.1258, 0.5237, 0.1597], ["O", "2i", 0.1842, 0.9453, 0.686], ["O", "2i", 0.2153, 0.1924, 0.9322], ["O", "2i", 0.2603, 0.2984, 0.4628], ["O", "2i", 0.2975, 0.5458, 0.9184], ["O", "2i", 0.3005, 0.046, 0.2583], ["O", "2i", 0.3524, 0.7279, 0.5088], ["O", "2i", 0.4414, 0.3586, 0.2683], ["O", "2i", 0.4514, 0.2614, 0.77]]}}, "values": {"formation_energy_eV_per_atom": -2.666, "energy_above_hull_meV_per_atom": 21, "band_gap_eV": 1.55, "gap_is_direct": true, "least_direct_gap_eV": 1.55, "density_g_per_cm3": 3.55, "volume_Å3_per_atom": 11.6, "magnetic_order": "antiferromagnetic", "kind_of_order_is_decided_in_this_method": true, "net_moment_μB_per_formula_unit": 0.0, "dimensions_of_bonding": 3, "is_polar": false, "nearest_neighbours_Å": {"P–O": 1.5, "Ti–O": 1.86, "Cr–O": 1.97}, "neighbours": {"Cr1": "6 O (2 at 2.05, 2 at 2.18 and 2 at 2.54 Å) [CrO₆ octahedron, uneven bonds, angles 81 to 99°]", "Cr2": "5 O (4 at 1.97 to 2.08 and 1 at 2.41 Å)", "Ti1 and Ti2": "6 O at 1.86 to 2.19 Å [TiO₆ octahedron, uneven bonds, angles 78 to 108°]", "P1, P2 and P3": "4 O at 1.50 to 1.56 Å", "O1, O4, O6 and O12": "1 P at 1.55 to 1.56 Å, 1 Cr at 2.05 to 2.18 Å and 1 Ti at 2.04 to 2.19 Å", "O2 and O8": "1 P at 1.55 to 1.56 Å and 2 Ti at 2.09 to 2.18 Å", "O3": "1 P at 1.50 Å and 1 Cr at 2.05 Å (P–O–Cr 154°)", "O5, O7 and O11": "1 P at 1.50 to 1.54 Å and 1 Ti at 1.86 to 2.01 Å (P–O–Ti 150 to 164°)", "O9": "1 P at 1.52 Å and 2 Cr at 1.97 and 2.54 Å", "O10": "1 P at 1.54 Å, 1 Ti at 2.02 Å (P–O–Ti 134°) and 1 Cr at 2.41 Å"}, "shortest_distances_of_other_pairs_Å": {"Cr–Ti": 3.14, "Ti–Ti": 3.16, "Cr–Cr": 3.54}, "lowest_mixture_of_other_formulas": [{"formula": "TiPO4", "space_group": "Cmcm", "share_of_atoms": 0.649, "formation_energy_eV_per_atom": -2.883, "structure_is_from": "the Materials Project"}, {"formula": "CrPO4", "space_group": "Imma", "share_of_atoms": 0.227, "formation_energy_eV_per_atom": -2.47, "structure_is_from": "the Materials Project"}, {"formula": "Cr2O3", "space_group": "R-3c", "share_of_atoms": 0.108, "formation_energy_eV_per_atom": -2.375, "structure_is_from": "the Materials Project"}, {"formula": "P", "share_of_atoms": 0.016}], "energy_above_that_mixture_meV_per_atom": 21}, "notes_on_the_results": {"notes": ["Through its 6 O, Cr1 shares corners with 2 Cr (Cr–O–Cr 103°), 2 Ti and 6 P. Through its 5 O, Cr2 shares edges with 2 Ti, and corners with 1 Cr (Cr–O–Cr 103°) and 5 P. Through its 6 O, Ti1 shares edges with 1 Cr and 1 Ti, and corners with 6 P. Through its 6 O, Ti2 shares edges with 1 Cr and 1 Ti, and corners with 1 Cr and 6 P. Through its 4 O, P1 shares corners with 2 Cr and 5 Ti. Through its 4 O, P2 shares corners with 3 Cr and 4 Ti. Through its 4 O, P3 shares corners with 3 Cr and 3 Ti.", "The relaxed crystal is itself among the listed phases, one from the Materials Project, and the Materials Project or the COD lists a sample in its space group.", "Occupations of the d shells' natural orbitals, out of 1 for each spin, with U = 1 eV on Cr and 1.4 eV on Ti: Cr1, majority 0.99 × 2, 0.98, 0.97, 0.18 and minority 0.13, 0.07, 0.04, 0.03, 0.02; Cr2, majority 0.99, 0.98 × 2, 0.96, 0.21 and minority 0.15, 0.06, 0.05, 0.04, 0.03; Ti1, majority 0.98, 0.23, 0.17, 0.11, 0.10 and minority 0.20, 0.17, 0.10, 0.09, 0.06; Ti2, majority 0.98, 0.22, 0.17, 0.12, 0.11 and minority 0.20, 0.17, 0.11, 0.10, 0.05.", "The electrons with a U may settle in several states, and this is the lowest that a search found in this cell."]}, "run_times": {"relaxation_and_ground_state": ["The learned potential PET-OMat, first guess at the structure, which DFT may not use (37 atoms): 12 s on 4 vCPUs (Intel Xeon).", "r²SCAN+U single point, 47 runs (spin-polarised): from 20 s (74 atoms, 8 k-points, light settings) to 2.8 min (74 atoms, 48 k-points) on 16 vCPUs, summing to 43 min.", "r²SCAN+U search for the lowest filling of the orbitals (37 atoms, 8 k-points, spin-polarised, light settings): 23 min on 4 vCPUs (AMD EPYC).", "r²SCAN+U search for the lowest filling of the orbitals (74 atoms, 4 k-points, spin-polarised, light settings): 55 s on 16 vCPUs (AMD EPYC).", "r²SCAN+U relaxation, 6 runs (spin-polarised): from 99 s (37 atoms, 36 k-points, 5 steps) to 3.1 min (37 atoms, 60 k-points, 8 steps) on 16 vCPUs (AMD EPYC), summing to 15 min.", "r²SCAN+U single point with band energies, 2 runs (74 atoms, 48 k-points, spin-polarised): 2.3 min (bands at 49 k-points) and 3.3 min (bands at 95 k-points) on 16 vCPUs.", "Together these used 19 vCPU-hours."]}}